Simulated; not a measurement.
{"formula": "InGa4Sb5", "space_group": "R3m", "property": "second-order optical susceptibility", "method": {"name": "r²SCAN perturbation theory to third order, for the electrons at low frequency with the ions held, on the structure from r²SCAN+rVV10", "program": "The DFT code, with our own scripts for the figures over directions", "known_error": "The error of these figures isn't known, since our tests against measurement counted no such run."}, "notes": ["The response has local fields but no excitons, and keeps r²SCAN's own gap, which is about 0.1 eV on its k-mesh, though a mesh can miss the band edges.", "The remaining notes are on the crystal's structure and ground state.", "With spin–orbit coupling a gap in r²SCAN+rVV10 is usually too narrow, so it needn't be nearer the real one than the gap without."], "caution": "Some of these results are doubtful; see the notes after them.", "values": {"powder_d_pm_per_V": null, "largest_d_with_pump_and_harmonic_polarised_alike_pm_per_V": null}, "structure": {"cell": {"a": 4.373, "c": 53.734}, "sites": [["In", "3a", 0, 0, 0], ["Ga", "3a", 0, 0, 0.1988], ["Ga", "3a", 0, 0, 0.4017], ["Ga", "3a", 0, 0, 0.5973], ["Ga", "3a", 0, 0, 0.8002], ["Sb", "3a", 0, 0, 0.0523], ["Sb", "3a", 0, 0, 0.248], ["Sb", "3a", 0, 0, 0.4509], ["Sb", "3a", 0, 0, 0.6463], ["Sb", "3a", 0, 0, 0.8495]], "relaxed_in": "r²SCAN+rVV10", "starting_structure": "a calculated one from the Materials Project"}, "ground_state": {"method": "r²SCAN+rVV10", "program": "dft", "energy_above_hull_meV_per_atom": 15, "magnetic_order": "none"}, "notes_on_the_results": {"notes": ["This run failed a check, so its figures are only in these notes, as calculated, and aren't given as values. In r²SCAN+rVV10 the gap is only 0.13 eV, under our limit of 0.3 eV, below which a response of third order may be far off. In r²SCAN+rVV10 the least direct gap is only 0.13 eV, under our limit of 0.7 eV, below which a response of third order depends strongly on the gap, and may not be converged.", "d = χ⁽²⁾/2 in pm/V, with x along a and z along c: d₃₃ = +637, d₂₂ = −435, d₃₁ = −416, and symmetry gives the rest.", "Kurtz and Perry's root mean square over orientations, as for a powder, is 514 pm/V. With the pump and its harmonic polarised alike, d reaches 715 pm/V, at θ = 68° from z and φ = −30° from x.", "The electrons' refractive index at low frequency is 4.088 for light polarised across c and 3.981 along it. Miller's ratio, the powder's d over the cube of the mean susceptibility of 15.4, is 0.140 pm/V. The run bounds its own numerical error at 5.02 pm/V in an entry of d.", "Spin–orbit coupling, which this response leaves out, closes the crystal's calculated gap, and if it closes the real one these values don't hold.", "The remaining notes are on the crystal's structure and ground state.", "In r²SCAN+rVV10, a gap as narrow as this crystal's is often half the real one, or less."]}, "run_times": {"this_property": ["r²SCAN DFPT Raman tensors and χ⁽²⁾ with their ground state (10 atoms, 49 k-points, 784-point k-mesh for the density and further k-points of its own for the field's response): 29 min on 16 vCPUs (AMD EPYC)."]}}